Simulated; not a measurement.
{"property": "migration barrier of a dopant or an impurity", "host": "InGaAs2", "host_structure": "ordered zinc-blende", "guest": "Na", "defect": "interstitial Na", "charge": 1, "unpaired_electrons": 0, "choice_of_charge": "Only this charge was tried. It needn't be the stable one at a given Fermi level.", "definition": "The highest point of the lowest path that was found on which the guest can travel without end in at least one direction, counted from the defect's lowest form (a form is a relaxed local minimum), at a fixed charge and spin. As for diffusion in equilibrium, the path needn't pass through that form, though a guest that starts there has to get out of it first. The guest may take a host atom's site while that atom stays beside it (within 3.3 Å for the lowest form, unless the path has a lower one, and about 4.7 Å on the way, or 0.3 Å more in the larger cell). It leaves out the energy to form the defect, and any trapping at others.", "method": "Plane-wave PAW DFT in our DFT code, on the host's r²SCAN lattice, with the supercell fixed and all atoms free. Forms were relaxed from many starts and joined by climbing-image elastic bands, in r²SCAN at 420 eV, in 64 sites with 2×2×2 k-points. The search then went on from its low forms and hops in 144 sites with one mean-value k-point. In all it took 81 relaxations and 21 bands in r²SCAN. r²SCAN's barrier is from single points on the deciding structures, at 520 eV with 2×2×2 k-points. HSE06's adds to each of those the change from r²SCAN to HSE06 in the 64-site cell, where both relaxed the forms and the bands. HSE06 had no search of its own. The barrier has no spin polarisation. Single points at 420 eV, with the searches' k-points, then tested the lowest form and the highest saddle against r²SCAN's triplet and, if that lay under 2.5 eV above, against a start with opposite spins. Warnings about magnetism can come from those. A charged cell has a uniform background, and no correction, which would nearly cancel in a barrier. There is no zero-point, thermal, spin–orbit or added dispersion term.", "known_errors": "Against measured barriers of interstitials, r²SCAN missed 13 in covalent semiconductors, mostly silicon, by 0.11 eV on average (at worst 0.75 too low); 5 of H, Li and He in TiO₂, SnO₂ and In₂O₃ by 0.42 eV on average (at worst 1.15 too low); and 10 loosely measured ones, most in nitrides, by 0.43 eV on average (at worst 1.15 too low). HSE06 did about as well. None was of a halogen or in HfO₂, ZrO₂ or Al₂O₃, and a measured barrier can include trapping or be along a harder direction. The search can miss a lower form or path. A second one, with other random starts and twice the effort, moved 3 of 97 barriers by over 0.1 eV. VASP, on the same structures, came within 0.02 eV of 18 r²SCAN barriers of closed-shell defects in hosts with a gap, on average, and 0.11 at worst.", "migration_barrier_eV": {"r2SCAN": 0.81, "HSE06": 0.81}, "r2SCAN_barrier_is_for_travel": "within the (0 0 1) plane", "directions": {"about": "These are r²SCAN's as relaxed, and those by extent count from form A. Directions and planes are in the conventional cell, and stand for their equivalents, which together may span more dimensions than one path does. All but the lowest had a lighter search, and so are upper bounds.", "r2SCAN_barriers_by_extent_of_travel_eV": {"within the (0 0 1) plane": 0.81, "in all three dimensions": 0.95}}, "path": {"about": "Structures and energies here are r²SCAN's as relaxed, before the final single points, and energies count from form A. A letter stands for all of a form's copies by symmetry, and a hop may be taken either way. Up to five of the lowest forms are listed, with those on the path. Other atoms than those named may lie well off their sites.", "forms": {"A": {"r2SCAN_energy_eV": 0.0, "is": "Na between the sites. Nearest to the guest are 4 As at 2.69 Å, 2 Ga at 3.02 Å and 4 In at 3.05 Å."}, "B": {"r2SCAN_energy_eV": 0.04, "is": "Na between the sites. Nearest to the guest are 2 Ga at 2.73 Å, 2 In at 2.80 Å and 6 As at 2.89 to 3.03 Å."}, "C": {"r2SCAN_energy_eV": 0.14, "is": "Na between the sites. Nearest to the guest are 4 As at 2.61 Å, 4 Ga at 3.01 Å and 2 In at 3.06 Å."}}, "hops": [{"hop": 1, "between": ["A", "B"], "largest_moves": "Na by 2.5 Å", "r2SCAN_energies_along_it_eV": [0.0, 0.36, 0.81, 0.56, 0.2, 0.04], "is_the_highest": true}], "a_sequence_of_hops_that_repeats": [1, 1], "at_the_highest_saddle": "Nearest to the guest are 3 As at 2.60 to 2.64 Å, 1 Ga at 2.67 Å and 2 In at 2.74 Å."}, "r2SCAN_as_relaxed_by_sites_in_the_supercell_eV": {"64": 0.81, "144": 0.81, "64, for the larger cell's form and saddle": 0.81}, "structures": {"about": "The cells are the host's r²SCAN ones. The atoms are those within 4.5 Å of the guest, in Å from it, as r²SCAN relaxed them. The saddle needn't lie beside the lowest form.", "space_group": "P-4m2 (115)", "conventional_cell_ang": [[4.153, 0.0, 0.0], [0.0, 4.153, 0.0], [0.0, 0.0, 5.924]], "supercell_ang": [[12.458, 0.0, 11.847], [0.0, 12.458, 11.847], [0.0, -12.458, 11.847]], "lowest_form": ["Na 0.00 0.00 0.00", "As 0.00 2.14 -1.62", "As -2.15 0.00 1.62", "As 2.15 0.00 1.62", "As 0.00 -2.15 -1.62", "Ga 0.00 0.00 3.02", "Ga 0.00 0.00 -3.02", "In 2.16 2.16 0.00", "In 2.16 -2.16 0.00", "In -2.16 -2.16 0.00", "In -2.16 2.16 0.00"], "highest_saddle": ["Na 0.00 0.00 0.00", "As -1.04 2.21 -0.90", "As -1.04 -2.21 -0.90", "As 1.13 0.00 2.38", "Ga -1.16 0.00 -2.40", "In 1.13 2.34 0.86", "In 1.13 -2.34 0.86", "As 1.02 0.00 -3.59", "Ga 3.09 0.00 -2.19", "In -3.10 -2.10 0.74", "In -3.10 2.11 0.74", "As -3.06 0.00 2.32", "Ga -0.99 0.00 3.71", "As 3.12 -2.10 -0.83", "As 3.12 2.10 -0.83"]}, "warnings_in_any_run_including_those_set_aside": {"cutoff_below_recommended": "The cutoff of 420 eV is below the recommended 500 eV.", "neb_end_point": "The first end point is at least 0.019 eV higher than another geometry on the same side of the energy maximum, so the barrier from this end point is underestimated.", "lost_moment": "An atom or the cell lost its initial magnetic moment."}, "run_times": ["a first look at one charge, with several r²SCAN relaxations side by side, in our DFT code (65 atoms): 857 s on 16 vCPUs (AMD EPYC).", "a stretch of the search, which is many r²SCAN relaxations and elastic bands, in our DFT code, 3 runs (65 to 145 atoms): 1,863 to 6,341 s each on 16 vCPUs (AMD EPYC).", "r²SCAN single point, in our DFT code, 2 runs (65 atoms): 67 to 74 s each on 16 vCPUs (AMD EPYC).", "r²SCAN single point, at the higher cutoff and on the finer mesh, in our DFT code, 5 runs (145 atoms): 247 to 335 s each on 16 vCPUs (AMD EPYC).", "relaxations in r²SCAN and then in HSE06, in our DFT code, 3 runs (65 atoms): 401 to 410 s each on 16 vCPUs (AMD EPYC).", "elastic bands in r²SCAN and then in HSE06, with their ends' relaxations, in our DFT code, 2 runs (65 atoms): 1,410 to 1,533 s each on 16 vCPUs (AMD EPYC).", "HSE06 single point, in our DFT code (65 atoms): 329 s on 16 vCPUs (AMD EPYC).", "r²SCAN single points that test a closed shell against spin-polarised states, in our DFT code (145 atoms): 495 s on 16 vCPUs (AMD EPYC).", "r²SCAN and HSE06 single points that test a closed shell against spin-polarised states, in our DFT code, 2 runs (65 atoms): 1,884 to 2,038 s each on 16 vCPUs (AMD EPYC)."]}